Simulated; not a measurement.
{"step": "Ir(chd)* + O* → Ir* + cyclo[CH(O)CHCH2CH2CHCH]*", "abbreviations": {"chd": "1,3-cyclohexadiene, C6H8"}, "face": "Ir(211)", "about": "Part of a network of reactions for the thermal atomic layer deposition of Ir on itself. The slab was cut from the crystal at rev-vdW-DF2's lattice (a = 3.859 Å), and is 8.5 Å thick, with its lowest 50% of atoms held. It has (111) terraces three atoms wide, between (100) steps. In rev-vdW-DF2's tests of this slab with Cl, CO and an adatom, a finer k-mesh than the energies' moved an energy of adsorption by up to 0.008 eV (0.4%), a wider cell (where the site was the same) by 0.009 eV (0.5%), and more held layers by 0.02 eV (1.2%), where the percentages are of those energies' mean size.", "method": "Plane-wave PAW DFT in our DFT code. rev-vdW-DF2 made the structures and vibrations, from starts that learned potentials proposed, and r²SCAN+rVV10, optB88-vdW and RPBE are single points on those structures. optB88-vdW is close kin to rev-vdW-DF2, so their agreement shows little, and RPBE has no dispersion, so it binds large fragments too weakly. A star marks what is adsorbed. Each fragment is alone in its cell on a clean face, where a film that grows is crowded and rough. Energies are electronic, with no zero-point energy unless they say so. The slab is Ir72, with its lowest 36 atoms held, in a cell of 1.09 nm² by 27.5 Å, with a dipole correction. Its k-mesh is 2×2 shifted for structures and 3×3 shifted for energies, which are extrapolated from a Gaussian smearing of 0.2 eV. Each energy had a search for lower electronic states. rev-vdW-DF2's also tested for a magnet, and the other methods have spin only where it found one. Wavenumbers are with the slab held still, so by the reduced mass the stretch of a bond to one of its atoms is too low, by up to about half where that atom is much the lighter. Reactants and products are each at their lowest found, and apart, from runs that aren't among those timed here. Atoms count as bonded within 1.22 times the sum of their covalent radii plus 0.1 Å, and hollows of different stacking aren't told apart.", "search": "The learned potential PET-MAD began 64 scans, and refined the lowest. Another learned potential climbed from 32 copies of the lowest tops. A second search began from a low pose of Ir(chd)* that DFT had relaxed. DFT tried 2 of the lowest paths, and a lower one may exist. Moves between sites and conformers are taken to be faster than the step. One calculator jumped between all these structures, which is the likely cause of any warning on its trajectory's energy.", "known_errors": ["Against 15 barriers of small molecules on Ru, Rh, Ir and NiAl, derived from measurements (three are those of functionals that match molecular beams, one of them RPBE), the mean absolute error was 0.41 eV (46% of the mean size) in rev-vdW-DF2, 0.50 (55%) in r²SCAN+rVV10, 0.35 (39%) in optB88-vdW and 0.16 (18%) in RPBE. On average rev-vdW-DF2 put the 7 from the gas 0.56 eV (77%) too low, the 5 splittings on the surface 0.29 eV (31%) too low and the 3 recombinations 0.28 eV (22%) too high. In rev-vdW-DF2, 29 differences between them of over 0.2 eV (0.87 on average) were 58% off, and 86% had the right sign. So rev-vdW-DF2 missed our pass mark (0.2 eV and 25%, with differences under 50% off and 85% right in sign). RPBE met it. Trends between faces are barely tested. No measured case had a halogen, a precursor or a large ligand, or was on Mo or a silicide.", "In all 26 whole reactions that were checked against tabulated enthalpies (of metal halides, carbonyls and RuO₄), all four methods put the way from the gaseous precursor to the film too far uphill, by a mean 1.6 to 1.9 eV a molecule (47% to 57% of the mean size). Their spread doesn't show this error, and how it's shared among the steps is unknown.", "A random 162 steps were searched again on PET-MAD alone, about three times as hard and from another seed. In rev-vdW-DF2 its top was over 0.1 eV lower (about 14% of a typical barrier) in 24, and that much higher in 11. Only 10 of the lower ones were converged saddles that lead to the products, and those were at most 0.5 eV lower.", "As a test of the program alone, VASP made r²SCAN+rVV10 single points on the same structures for 1099 steps of smaller fragments without spin. Its barriers differed from our DFT code's by a mean 0.004 eV (0.6% of their mean size), and by at most 0.03."], "outcome": "The top is a saddle that was converged on DFT's forces, with a negative curvature along its mode. DFT relaxations from its two sides gave the structures before and after it. Those could stop at 0.05 eV/Å, so either may be a shelf and no true minimum.", "reaction_energy_eV": {"rev-vdW-DF2": 1.43, "r²SCAN+rVV10": 1.5, "optB88-vdW": 1.41, "RPBE": 1.42, "range": "0.09 eV, 6% of their mean size (0.09 eV without RPBE)", "signs": "agree"}, "in_rev-vdW-DF2": {"apart": {"Ir(chd)*": "Ir to 5 Ir; C to 1 Ir (×2)", "O*": "O to 2 Ir", "Ir*": "Ir to 5 Ir", "cyclo[CH(O)CHCH2CH2CHCH]*": "O to 1 Ir; C to 1 Ir (×3)"}, "along_the_path": {"before": {"eV_against_the_top_on_the_structures_mesh": -2.5, "parting_Ir1–C2_Å": 2.27, "forming_C2–O16_Å": 2.94, "bonded": "Ir to 5 Ir; C to 1 Ir; O to 2 Ir"}, "top": {"eV_against_the_top_on_the_structures_mesh": 0.0, "parting_Ir1–C2_Å": 3.81, "forming_C2–O16_Å": 1.85, "bonded": "Ir to 5 Ir; C to 1 Ir; O to 2 Ir"}, "after": {"eV_against_the_top_on_the_structures_mesh": -0.16, "parting_Ir1–C2_Å": 4.12, "forming_C2–O16_Å": 1.45, "bonded": "Ir to 5 Ir; C to 1 Ir; O to 1 Ir"}}, "at_the_top": {"bonds_to_the_slab_Å": {"Ir1–Ir(s)": [2.51, 2.61, 2.61, 2.64, 2.68], "C14–Ir(s)": [2.22], "O16–Ir(s)": [1.97, 2.09]}, "own_bonds_Å": {"C2–C4": 1.47, "C4–C6": 1.35, "C6–C8": 1.49, "C8–H9": 1.16, "C8–C11": 1.52, "C2–C14": 1.49, "C11–C14": 1.54}, "bader_charge_e": -0.54, "bader_charges_e": {"Ir1": -0.04, "C2": 0.15, "C4": 0.01, "C6": -0.02, "C8": 0.03, "C11": 0.04, "C14": -0.13, "O16": -0.79}, "work_function_eV": {"clean": 5.53, "with_it": 4.47}, "d_band_centre_of_the_bonded_atoms_when_clean_eV": -2.1, "largest_move_of_a_slab_atom_Å": 0.22, "wavenumbers_cm-1": "343i 66 81 101 115 131 150 163 191 209 307 314 382 425 494 540 574 674 722 772 875 913 927 948 965 974 1034 1066 1086 1127 1155 1195 1237 1271 1304 1330 1339 1372 1401 1596 2305 2805 2895 2922 2991 3035 3076 3095"}}, "run_times": ["a search for a fragment's poses with the learned potential PET-MAD (87 atoms): 789 s on 16 vCPUs (Intel Xeon).", "a search for a step's saddles with the learned potential PET-MAD, 2 runs (88 atoms): 4,598 to 4,884 s each on 16 vCPUs (AMD EPYC, Intel Xeon).", "rev-vdW-DF2 search for a saddle and its ends in our DFT code, with the learned potential PET-MAD choosing the steps, 2 runs (88 atoms): 3,209 to 4,229 s each on 16 vCPUs (AMD EPYC, Intel Xeon).", "rev-vdW-DF2 relaxation of a slab in our DFT code (72 atoms): 37 s on 16 vCPUs (AMD EPYC).", "rev-vdW-DF2 single point on a slab in our DFT code, with a search for lower electronic states, 3 runs (72 to 88 atoms): 43 to 546 s each on 16 vCPUs (AMD EPYC).", "r²SCAN+rVV10 single point on a slab in our DFT code, with a search for lower electronic states, 2 runs (72 to 88 atoms): 257 to 302 s each on 16 vCPUs (AMD EPYC).", "optB88-vdW single point on a slab in our DFT code, with a search for lower electronic states, 2 runs (72 to 88 atoms): 76 to 185 s each on 16 vCPUs (AMD EPYC, Intel Xeon).", "RPBE single point on a slab in our DFT code, with a search for lower electronic states, 2 runs (72 to 88 atoms): 53 to 62 s each on 16 vCPUs (AMD EPYC).", "searches for saddles and their ends with a learned potential, and not DFT (88 atoms): 32 s on one shared H100.", "rev-vdW-DF2 force constants of an adsorbate by finite differences in our DFT code, 3 runs (88 atoms): 970 to 1,898 s each on 16 vCPUs (AMD EPYC, Intel Xeon)."]}